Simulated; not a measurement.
{"formula": "Bi2Mo2O9", "space_group": "P2_1/c", "property": "the electronic and static permittivities, Born charges and optical vibrations at Γ", "method": {"name": "the dielectric response, starting from the crystal as relaxed in r²SCAN0", "program": "our DFT code", "run_in": "r²SCAN0", "by_quantity": ["birefringence: r²SCAN0, of the electrons alone, at long wavelengths; in size", "refractive index: r²SCAN0, of the electrons alone, at long wavelengths"], "in_general": "Perturbation theory gives the electronic permittivity and, except in most magnets, the Born charges. Where it can't take the ground state's functional, another stands in. Harmonic vibrations give the ions' part. Against measurements, r²SCAN's electronic permittivity was typically 5% off (HSE06's 2%), at worst 31% high or 66% low, and the top frequency 3%. Across 120 crystals, r²SCAN's static permittivity was typically 4% off below 20, and 21% above. Our DFT code gives the electrons' response and force constants. A repeat uses VASP. Our own scripts take slopes where runs give only forces or Berry phases, impose symmetry and sum rules, find the modes, and apply Gonze and Lee's formulas.", "caveats": ["Those differ slightly, which adds to the error of any difference between the runs, and can by itself fail a check."]}, "caution": "Some of these results are doubtful; see the notes after them.", "values": {"electronic_permittivity": 4.4, "static_permittivity": null, "refractive_index": 2.098, "birefringence": 0.035, "lowest_optical_vibration_at_Γ_in_cm⁻¹": null, "highest_vibration_at_Γ_without_the_longitudinal_shift_in_cm⁻¹": null, "highest_vibration_at_Γ_with_the_longitudinal_shift_in_cm⁻¹": null}, "structure": {"cell": {"a": 11.847, "b": 10.783, "c": 16.809, "beta": 134.66}, "sites": [["Bi", "4e", 0.0049, 0.1238, 0.2435], ["Bi", "4e", 0.3406, 0.6199, 0.2528], ["Bi", "4e", 0.3438, 0.6231, 0.6052], ["Bi", "4e", 0.3607, 0.1193, 0.6002], ["Mo", "4e", 0.0036, 0.6272, 0.9208], ["Mo", "4e", 0.0097, 0.6268, 0.59], ["Mo", "4e", 0.3274, 0.622, 0.9174], ["Mo", "4e", 0.338, 0.1334, 0.9224], ["O", "4e", 0.0794, 0.2445, 0.6785], ["O", "4e", 0.0794, 0.5093, 0.8985], ["O", "4e", 0.088, 0.0063, 0.9051], ["O", "4e", 0.099, 0.7394, 0.6955], ["O", "4e", 0.1331, 0.2032, 0.0341], ["O", "4e", 0.149, 0.0577, 0.5994], ["O", "4e", 0.1605, 0.5642, 0.6031], ["O", "4e", 0.1684, 0.6867, 0.0574], ["O", "4e", 0.2082, 0.511, 0.8112], ["O", "4e", 0.2156, 0.2546, 0.8975], ["O", "4e", 0.2177, 0.7415, 0.9074], ["O", "4e", 0.2274, 0.0137, 0.8253], ["O", "4e", 0.4284, 0.5463, 0.0436], ["O", "4e", 0.4416, 0.0708, 0.0576], ["O", "4e", 0.4536, 0.6885, 0.9065], ["O", "4e", 0.4599, 0.1856, 0.9076], ["O", "4e", 0.464, 0.7353, 0.7532], ["O", "4e", 0.4737, 0.0079, 0.7472]], "relaxed_in": "r²SCAN0", "starting_structure": "a measured one from the Crystallography Open Database"}, "notes_on_the_results": {"notes": ["Our DFT code calculated the response to a field by perturbation theory in r²SCAN0, for the relaxed crystal. The field's k-mesh was a little too coarse. So the response is corrected by two thirds of the change that r²SCAN shows from that mesh to a converged one, since HSE06's electronic permittivity changed by about that share in our tests. Uncorrected, its mean is 4.32.", "Electronic permittivity ε∞, with the ions held: 4.47 along b, and from 4.32 to 4.42 in the plane of a and c, with a mean of 4.40. Well below the gap and above the vibrations, the mean gives a refractive index of 2.098, and the birefringence is 0.035.", "Born charges in e, as means over directions, with their range over an element's sites: Bi +4.93 to +5.98, Mo +5.08 to +5.51, O −2.66 to −1.73.", "The run for the vibrations at Γ was stopped at our time limit, so neither they nor the static permittivity are given."], "on_the_method": {"caveats": ["Our DFT code calculated the response to a field by perturbation theory in r²SCAN0, for the relaxed crystal. The field's k-mesh was a little too coarse. So the response is corrected by two thirds of the change that r²SCAN shows from that mesh to a converged one, since HSE06's electronic permittivity changed by about that share in our tests."]}}, "run_times": {"this_calculation": ["Our DFT code, r²SCAN0 DFPT Γ-point phonons with their ground state, unfinished (104 atoms, 2 k-points): 20 h on 32 vCPUs (Intel Xeon).", "Our DFT code, r²SCAN0 single point (104 atoms, 2 k-points): 2.9 min on 16 vCPUs (Intel Xeon).", "Our DFT code, r²SCAN0 DFPT permittivity and Born charges with their ground state (104 atoms, 2 k-points): 2.9 h on 32 vCPUs (Intel Xeon).", "Our DFT code, r²SCAN DFPT permittivity and Born charges with their ground state (104 atoms, 2 k-points): 14 min on 16 vCPUs (AMD EPYC).", "Our DFT code, r²SCAN DFPT permittivity and Born charges with their ground state (104 atoms, 8 k-points, further k-points of its own for the field's response): 3.0 min on 16 vCPUs (AMD EPYC).", "Together these used 739 vCPU-hours."]}}